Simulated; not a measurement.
{"formula": "Er3CuSnS7", "space_group": "P6_3", "property": "point defect", "of": {"defect": "N on S's site", "site": ["S", "2b", "1/3", "2/3", 0.8182]}, "method": {"name": "HSE06 supercell at one k-point, with the atoms held where r²SCAN left them after a search in PBEsol, and corrected for its size", "program": "VASP 6.6.1, with our DFT code for the band gap and the permittivities, and pydefect 0.10.1 for the correction", "known_error": "Only two deep acceptors' levels were checked, which were 0.06 and 0.13 eV deeper than measured; it binds localised holes less deeply than our study in r²SCAN, by up to 2 eV in the widest gaps."}, "notes": ["Charges from +1 to −1 were calculated, in a supercell of 48 atoms whose images lie 9.6 Å apart. There, at one mean-value k-point, away from Γ, VASP relaxed twelve defect structures with PBEsol, and then, with r²SCAN, the best at each charge that the defect held. A relaxation stops, often at its first step in the second functional, once it is predicted to gain under 4 meV more in the first or 8 meV in the second, and that gain is counted. One that runs out of steps may have up to 50 meV left. The size correction (after Kumagai and Oba) uses a static permittivity of 14.8 to 16.1 by axis. Of three sites it is on the one that is lowest at a charge of −1, by 0.47 and 0.48 eV in PBEsol. Its other charges were started only there, and on another site its levels may differ.", "Only the nearest neighbours are listed, so longer bonds may be left out.", "The remaining notes are on the crystal's structure and ground state.", "Er is calculated as trivalent, with its 4f electrons held in the core, so their moment and levels are left out. Its PAW file is pslibrary's, regenerated with an added f projector that was set by agreement with VASP.", "r²SCAN puts Cu's and Ag's filled d levels too high, so such a compound's gap is typically 0.6 to 1.1 eV too narrow, and can close.", "The ground state's values with spin–orbit coupling are our DFT code's without it, plus the changes that VASP finds in r²SCAN, since our DFT code can't add it with our PAW files that hold 4f electrons in the core."], "caution": "Some of these results are doubtful; see the notes after them.", "structure": {"cell": {"a": 9.634, "c": 6.234}, "sites": [["Er", "6c", 0.1553, 0.3604, 0], ["Cu", "2a", 0, 0, 0.1217], ["Sn", "2b", "1/3", "2/3", 0.4358], ["S", "2b", "1/3", "2/3", 0.8182], ["S", "6c", 0.0817, 0.5592, 0.2521], ["S", "6c", 0.1191, 0.2628, 0.5859]], "relaxed_in": "r²SCAN", "starting_structure": "a calculated one from the Materials Project"}, "values": {"host_band_gap_eV": 2.48, "stable_charges": [0, -1], "further_charges_may_be_stable": true, "transition_levels": [{"charges": "0/-1", "above_valence_band_eV": 0.72, "below_conduction_band_eV": 1.76}]}, "ground_state": {"method": "r²SCAN", "program": "our DFT code", "energy_above_hull_meV_per_atom": 31, "magnetic_order_without_4f_moments": "none"}, "notes_on_the_results": {"notes": ["VASP then ran HSE06 on two of the defect's structures and on the perfect cell, with the atoms held. Those are the states that were stable in r²SCAN or might become so, and the hybrid hasn't tested any other charge. The valence-band top is the perfect cell's highest level, moved by r²SCAN's step from its k-point to the true top, and the gap of 2.5 eV is HSE06's by our DFT code. These values leave out spin–orbit coupling, which narrows the ground state's gap by 0.02 eV. The 4f electrons of Er are held in the core, so any band edge, level or trapping that they would bring is left out.", "As the Fermi level rises through the gap, the defect's charge goes from 0 to −1. (0/−1) lies 0.72 eV above the valence-band top and 1.76 eV below the conduction-band bottom. No positive state was found to be stable in the gap (but no starting structure put a second hole into the first one's distortion).", "Counting from the valence-band top, the study from r²SCAN's energies, in the same gap, has (0/−1) at 0.82 eV. That study's energy at a charge of 0 isn't plain r²SCAN's, whose self-interaction tends to spread a carrier. The trapped hole's energy is taken from its orbital, as calculated in the same structure without that carrier.", "At a charge of −1, it has 1 Sn at 2.05 Å and 3 Er at 2.35 to 2.44 Å, where S had 1 Sn at 2.38 Å and 3 Er at 2.81 Å. At a charge of 0, with one unpaired electron and 50% of the atoms' spin on one Cu, it has 1 Sn at 2.06 Å and 3 Er at 2.32 to 2.38 Å, where S had 1 Sn at 2.38 Å and 3 Er at 2.81 Å.", "With self-interaction taken out, the study in r²SCAN traps a hole 0.82 eV from the valence-band top, at a charge of 0. Methods can differ by half an eV or more on such a carrier, even on one structure.", "HSE06 often makes so wide a gap too narrow, by a few tenths of an eV or, in the widest, by over 2 eV, so levels may lie further from one edge or both than is given, and one just inside the true gap may be missed."]}, "run_times": {"this_property": ["Our DFT code, r²SCAN single point (24 atoms, 36 k-points): 29 s on 4 vCPUs (Intel Xeon).", "Our DFT code, HSE06 single point with band energies (24 atoms, 36 k-points, bands at 2 k-points): 4.6 min on 16 vCPUs (AMD EPYC).", "Our DFT code, r²SCAN single point with band energies (24 atoms, 45 k-points, bands at 4 k-points): 57 s on 4 vCPUs (Intel Xeon).", "Our DFT code, r²SCAN DFPT Γ-point phonons, permittivity and Born charges with their ground state (24 atoms, 45 k-points, 288-point k-mesh for the field's response in a reduced basis): 19 min on 16 vCPUs (AMD EPYC).", "pydefect, finite-size charge corrections, 21 runs: 2 to 3 s each on 4 vCPUs (AMD EPYC), summing to 46 s.", "Its runs, timed or not, include those on the perfect crystal, and the semilocal search for the defect's structures."]}}